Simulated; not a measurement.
{"formula": "Cs5Br4Cl", "space_group": "Immm", "property": "refractive index and optical absorption", "method": {"name": "r²SCAN+rVV10 by independent particles, moved to HSE06's gap, without excitons, local fields, phonons or spin–orbit coupling", "program": "dft", "known_error": "In our tests on 54 crystals with direct gaps over 1.2 eV, it missed the refractive index measured below the gap by 3% on average, while Abbe numbers were about a quarter too high, and absorption near the edge was often only half the measured."}, "notes": ["The onsets rest on HSE06's gap, which is too narrow in such halides, and leave out excitons, which lower a real edge and so take back part of that error. In our tests on five, that gap lay from 1.5 eV under the measured edge of absorption to 0.3 above it.", "The remaining notes are on the crystal's structure and ground state.", "The gap of a halide in r²SCAN+rVV10 is typically 25 to 35% too narrow, by our tests."], "caution": "Some of these results are doubtful; see the notes after them.", "structure": {"cell": {"a": 5.062, "b": 7.168, "c": 25.322}, "sites": [["Cs", "2a", 0, 0, 0], ["Cs", "4i", 0, 0, 0.2016], ["Cs", "4i", 0, 0, 0.4055], ["Br", "4j", 0.5, 0, 0.1002], ["Br", "4j", 0.5, 0, 0.3033], ["Cl", "2d", 0.5, 0, 0.5]], "relaxed_in": "r²SCAN+rVV10", "starting_structure": "a calculated one from the Alexandria database"}, "values": {"refractive_index_at_long_wavelengths": 1.61, "electronic_permittivity": 2.6, "refractive_index_at_589_nm": 1.64, "birefringence_at_long_wavelengths": 0.001, "birefringence_at_589_nm": 0.001, "abbe_number": 39, "onset_of_direct_absorption_at_1_per_μm_eV": 5.65, "onset_above_band_gap_eV": 0.05, "onset_of_direct_absorption_at_10_per_μm_eV": 6.17, "direct_absorption_at_589_nm_per_μm": 0, "efficiency_of_an_ideal_solar_cell_0.5_μm_thick_by_direct_absorption_percent": 0.0}, "ground_state": {"method": "r²SCAN+rVV10", "program": "dft", "energy_above_hull_meV_per_atom": 44, "magnetic_order": "none"}, "notes_on_the_results": {"notes": ["Every transition is moved up by 0.70 eV, which makes the least direct gap 5.60 eV, as in HSE06. That is also its band gap.", "The transition across r²SCAN+rVV10's least direct gap, at Γ, is allowed: its Kane energy 2|p|²/m is 3.56 eV, as a mean over polarisations (5.7 along a, 5.0 along b and 0.00 along c). That is summed over the 3 transitions within about 0.03 eV of the lowest. Another strong transition lies only 0.06 eV higher, and isn't counted.", "The polarisations' onsets lie close together: their spread, from where one reaches 1 per μm to where all do, is 0.05 eV.", "Up to 13 eV, the mean ε₂, smoothed by 0.1 eV, has peaks of 2.8 at 8.0 eV, 3.6 at 9.3 eV and 3.2 at 10.2 eV.", "Spin–orbit coupling, which is left out, narrows the least direct gap by 0.16 eV, and may move the onsets by as much."]}, "run_times": {"this_property": ["HSE06 single point with band energies (10 atoms, 15 k-points, bands at 7 k-points): 25 s on 16 vCPUs (Intel Xeon).", "r²SCAN+rVV10 single point with independent-particle optics (10 atoms, 40 k-points, 20-point k-mesh for the optics, 116 bands, k·p interpolation between the k-points): 1.7 min on 4 vCPUs (Intel Xeon).", "r²SCAN+rVV10 single point with independent-particle optics (10 atoms, 40 k-points, 1 k-point for the optics, 39 empty bands): 67 s on 4 vCPUs (Intel Xeon).", "Together these used 18 vCPU-minutes."]}}